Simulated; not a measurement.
{"formula": "Ra2GdNpO6", "space_group": "Fm-3m", "property": "magnetic ground state among collinear orders", "method": {"name": "r²SCAN", "program": "dft", "known_error": "On compounds of Ce, Yb and the actinides in our tests, it told rightly whether a magnet has a net moment or is an antiferromagnet in 29 of 41, and gave moments to 30 of 43 that have no magnetic order."}, "notes": ["The moments are spins alone, and a site's is that within a sphere whose radius is about 0.4 of its atom's shortest bond.", "Nearly all the compounds of Ra from which the hull is built are copies of like elements' compounds, so a missing competing phase is likelier than usual.", "A partly filled 5f shell has several states in r²SCAN, and a calculation can end in one that is up to 0.1 eV per atom above the lowest, with another gap and another ranking of the magnetic orders.", "The moments on neptunium are the spins alone, without the orbital moment, which opposes the spin and is usually as large or larger. The real moments on neptunium, and their order, may be quite different, or they may vanish.", "r²SCAN puts the filled 5f levels of neptunium too high and the empty ones too low, so the real gap may be much wider than r²SCAN's, as it was by 1.5 to 2 eV in our tests of three dioxides."], "caution": "Some of these results are doubtful; see the notes after them.", "structure": {"cell": {"a": 8.847}, "sites": [["Ra", "8c", 0.25, 0.25, 0.25], ["Gd", "4a", 0, 0, 0], ["Np", "4b", 0.5, 0.5, 0.5], ["O", "24e", 0.2578, 0, 0]], "relaxed_in": "r²SCAN", "starting_structure": "a guess, made by putting other elements into another crystal's structure, with its cell estimated from like compounds, by learned potentials and a fit to DFT's volumes"}, "values": {"magnetic_order": "antiferromagnetic", "kind_of_order_is_decided_in_this_method": true, "net_moment_μB_per_formula_unit": 0.0, "site_moments_μB": {"Gd": [6.84, -6.84], "Np": [1.82, -1.82], "O": [0.03, -0.03]}, "list_of_orders_from_another_structure_or_filling": [{"order": "the ground state's order (spins opposed in half of the Np–Np pairs at 6.25 Å and half of the Gd–Np pairs at 4.42 Å)", "energy_meV_per_magnetic_atom": -197}, {"order": "spins opposed in 2/3 of the Np–Np pairs at 6.25 Å and half of the Gd–Np pairs at 4.42 Å", "energy_meV_per_magnetic_atom": -74}, {"order": "spins opposed in 2/3 of the Np–Np pairs at 6.25 Å and 1/3 of the Gd–Np pairs at 4.42 Å", "energy_meV_per_magnetic_atom": -27}, {"order": "parallel spins", "energy_meV_per_magnetic_atom": 0}, {"order": "Gd opposed to Np (spins opposed in none of the Np–Np pairs at 6.25 Å and all of the Gd–Np pairs at 4.42 Å)", "energy_meV_per_magnetic_atom": 9.1}]}, "ground_state": {"method": "r²SCAN", "program": "dft", "energy_above_hull_meV_per_atom": 0}, "notes_on_the_results": {"notes": ["By their coarse meshes of k-points, the list's energies can be several meV off.", "Np spins are opposed in half of the Np–Np pairs at 6.26 Å and in all at 8.85 Å. Gd spins are opposed in half of the Gd–Gd pairs at 6.26 Å and in all at 8.85 Å. The spins form (111) layers 2.6 Å apart, two up and two down.", "This is the lowest state found from 14 collinear starts. The list's distances and energies, per Gd or Np atom, are from rougher runs with fewer k-points, on the structure to which parallel spins first relaxed. With the full k-points, this state lies 6.8 meV per Gd or Np atom below parallel spins. The list leaves out further states, from −25 up. In the list, the states at −74, −27, 0 and +9.1 are metals.", "The starting structure's symmetry leaves electrons in a partly filled degenerate level, which this order's lower symmetry splits. Parallel spins weren't found with the same distortion, so the small difference between the two may hold more than a coupling of the spins.", "In its magnetic order, a distortion strains the crystal by up to 0.3% and shifts atoms by up to 0.01 Å, which is averaged out in the structure that is given.", "The list is from before parallel spins gained 193 meV per Gd or Np atom, so its differences hold much of that gain, and aren't couplings of the spins.", "Its bands and formation energy have no values with spin–orbit coupling, since the further runs for that didn't find the crystal's gap again, even without the coupling.", "The sizes of their spin moments in μB with the coupling, and in brackets without it, are: Gd 6.81 (6.84), Np 0.17 (1.85)."]}}